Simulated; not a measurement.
{"formula": "LaCuInGa2", "space_group": "Imm2", "property": "relaxed structure and formation energy", "method": {"name": "r²SCAN", "program": "dft", "known_error": "On alloys and other crystals with few anions or none in our tests, it missed measured formation enthalpies by 0.05 eV per atom and volumes by 1.5% on average. Its competing phases and elements may have used any of our builds. Put on one zero, their energies agreed within 0.13 meV per atom in nine of ten, but about one magnetic run in fifty ended in another state."}, "notes": ["A learned potential took the relaxation's first steps, and DFT finished it. No distortion of lower symmetry was looked for, except any that an order of spins or orbitals brings, so the crystal may be unstable against one.", "The hull is built from a list of measured and predicted phases of these elements, in the same method. Most of those were relaxed by a learned potential and then loosely by DFT, which in a few left the potential's cell as it was.", "In our tests the cohesive energies of 22 transition metals missed by 0.4 eV per atom on average, and a compound carries its elements' errors in proportion.", "The states at the Fermi level are averaged over about 0.1 eV.", "A label such as Ga1 counts that element's sites, in the structure's order.", "The formation energy is relative to double hcp La, fcc Cu, tetragonal In and α-Ga.", "Our list of phases has no other structure of this formula, so none was compared."], "values": {"formation_energy_eV_per_atom": -0.556, "energy_above_hull_meV_per_atom": 12, "cohesive_energy_eV_per_atom": 3.74, "band_gap_eV": 0.0, "states_at_fermi_level_per_eV_per_atom": 0.29, "unenhanced_sommerfeld_coefficient_mJ_per_K2_per_mol_of_atoms": 0.67, "density_g_per_cm3": 7.35, "volume_Å3_per_atom": 20.64, "magnetic_order": "none", "dimensions_of_bonding": 3, "is_polar": true, "nearest_neighbours_Å": {"Cu–Ga": 2.38, "Cu–In": 2.57, "La–Ga": 3.22}, "neighbours": {"La": "8 Ga (4 at 3.22, 2 at 3.47 and 2 at 3.51 Å), 4 Cu at 3.38 Å and 4 In (2 at 3.47 and 2 at 3.51 Å)", "Cu": "3 Ga (1 at 2.38 and 2 at 2.53 Å), 2 In at 2.57 Å and 4 La at 3.38 Å", "In": "2 Cu at 2.57 Å, 6 Ga (2 at 2.77 and 4 at 3.07 Å) and 4 La (2 at 3.47 and 2 at 3.51 Å) [distorted cuboctahedron]", "Ga1": "1 Cu at 2.38 Å, 2 In at 2.77 Å, 2 Ga at 2.81 Å and 4 La at 3.22 Å", "Ga2": "2 Cu at 2.53 Å (117° apart), 2 Ga at 2.81 Å, 4 In at 3.07 Å and 4 La (2 at 3.47 and 2 at 3.51 Å) [distorted cuboctahedron]"}, "lowest_mixture_of_other_formulas": [{"formula": "LaCuGa3", "space_group": "I4mm", "share_of_atoms": 0.667, "formation_energy_eV_per_atom": -0.608}, {"formula": "LaCuIn3", "space_group": "I4mm", "share_of_atoms": 0.333, "formation_energy_eV_per_atom": -0.489, "structure_is_by_analogy": true}], "energy_above_that_mixture_meV_per_atom": 12}, "structure": {"cell": {"a": 4.314, "b": 4.378, "c": 10.929}, "sites": [["La", "2a", 0, 0, 0], ["Cu", "2a", 0, 0, 0.3702], ["In", "2b", 0, 0.5, 0.2469], ["Ga", "2a", 0, 0, 0.5879], ["Ga", "2b", 0, 0.5, 0.7489]], "relaxed_in": "r²SCAN", "before_relaxation": {"source": "a calculated one from the Alexandria database", "space_group": "Imm2", "cell": {"a": 4.354, "b": 4.424, "c": 10.977}, "sites": [["La", "2a", 0, 0, 0], ["Cu", "2a", 0, 0, 0.3713], ["In", "2b", 0, 0.5, 0.2479], ["Ga", "2a", 0, 0, 0.5887], ["Ga", "2b", 0, 0.5, 0.7499]]}}, "notes_on_the_results": {"notes": ["No lower state came from starting with parallel or opposed spins."]}, "run_times": {"relaxation_and_ground_state": ["The learned potential PET-MAD, first guess at the structure, which DFT may not use (5 atoms): 11 s on 4 vCPUs (AMD EPYC).", "r²SCAN single point, 10 runs: from 8 s (5 atoms, 320 k-points, light settings) to 32 s (10 atoms, 160 k-points, spin-polarised, light settings) on 4 vCPUs (AMD EPYC), summing to 2.6 min.", "r²SCAN single point, 3 runs (10 atoms, spin-polarised, light settings): from 15 s (216 k-points) to 19 s (256 k-points) on 16 vCPUs (AMD EPYC), summing to 51 s.", "r²SCAN relaxation (5 atoms, 432 k-points, 5 steps): 27 s on 4 vCPUs (AMD EPYC).", "r²SCAN relaxation (5 atoms, 864 k-points, 5 steps): 15 s on 16 vCPUs (AMD EPYC).", "r²SCAN single point with band energies (5 atoms, 480 k-points, bands at 327 k-points): 29 s on 4 vCPUs (AMD EPYC).", "Together these used 32 vCPU-minutes."]}}